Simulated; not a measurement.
{"material": "amorphous Si₁O₀.₈N₀.₈ on SiGe₃", "family": "amorphous insulators on silicon, germanium and other cubic channels", "design": {"channel": "SiGe3", "host": "Si", "guest": null, "share": 0.4, "nitrogen": 0.5}, "what": "one periodic stack of amorphous Si₁O₀.₈N₀.₈ and SiGe₃(001), with two interfaces", "formula": "Ge64N52O52Si81", "method": "A stack is periodic, with two abrupt interfaces on SiGe₃(001), and has no native oxide, interlayer, hydrogen or fixed charge. The insulator has just enough extra anions to take the electrons of the faces' cut bonds. The channel is an unstrained, ordered cell of eight atoms, and not a random alloy. The insulator was melted and quenched between the faces by the learned potential PET-MAD, with every mass set to 25 u, under restraints that keep the channel whole, its back bonds free of anions, the anions apart and the film unpolarised. Then r²SCAN relaxed it for up to about eight steps at one k-point, with the channel's inner planes held, and lined up the two sides by the potentials at their atoms. The insulator's edges are medians over 5 cells of the glass alone, which PET-MAD quenched and r²SCAN relaxed. They are from PBE0 with 1/ε∞ of exact exchange, in one snapshot of PET-MAD's zero-point and 300 K vibrations. The channel's edges are HSE06's at r²SCAN's lattice, with the valence edge raised as spin–orbit coupling raises r²SCAN's. The code is our DFT code, but for the channel's lattice and spin–orbit shift and the glass's ε∞, which are VASP's.", "check_against_measurements": {"summary": "This method failed its check, against internal photoemission from one group on 12 channels and photoemission from seven groups on silicon. Between channels, a change in the insulator's conduction edge over the channel's valence edge was 0.68 eV off (root mean square), where 0.5 was allowed and predicting no change gives 0.70. A change of insulator was 0.69 eV off for electrons, against 0.64, and 0.87 for holes, against 0.92. Without silica, both were about twice as far off as predicting no change. Against internal photoemission, the conduction edges of insulators other than silica lay 0.5 eV too low on silicon, on average, and 0.5 eV too high on germanium. Barriers for holes were 0.7 eV too high on average, and Al₂O₃'s and HfO₂'s on silicon 0.9 to 2.3 eV too high. Nine of the alloy channels weren't compared, SiGe among them. The channel's gap, which the barrier for electrons subtracts, is unchecked, as are the density, the permittivity and the bonds.", "properties": {}}, "caveats": ["The potential feels no long-range field, and it sets where the ions near the interface end up, and so the interface's dipole. Melting eight pairs again in r²SCAN moved their mean barriers by up to 0.7 eV, and the standard errors leave that out.", "A stack has a gap if r²SCAN gives it over 0.3 eV at its one k-point. The others are averaged in, and the mean is unsound if they are the majority.", "By our own rule, a cell is partly crystallised if its cations' strongest Bragg peak is over half a perfect crystal's. Glassy ones have 0.15 to 0.4 of it, and some lie between.", "The hybrid's gaps of these glasses can miss those of real films by about 2 eV either way. Silica's is 9.9 eV against a measured 8.9 (Afanas'ev and Stesmans, 2000)."], "this_stack": {"electron_barrier_ev": null, "hole_barrier_ev": null, "r2scan_gap_at_one_k_point_ev": 0.168}, "mean_of_all_stacks": {"electron_barrier_ev": null, "hole_barrier_ev": null, "percent_with_a_gap": 10.0}, "partly_crystallised": false, "strongest_bragg_peak_of_the_cations": 0.262, "mean_atom_of_the_channel_faces": {"bonds_to_insulator_anions": 1.938, "bonds_to_insulator_cations": 0.125, "bonds_along_the_face": 0.0, "share_with_under_four_bonds": 0.25}, "largest_force_left_ev_angstrom": 0.343, "quench_ps": 13.8, "structure_from_learned_potential": {"lattice_angstrom": [[11.229, 0.0, 0.0], [0.0, 11.229, 0.0], [0.0, 0.0, 32.273]], "sites_fractional": [["Ge", 0.0839, 0.0127, 0.4521], ["Ge", 0.2619, 0.2631, 0.4328], ["Ge", 0.0085, 0.5419, 0.4184], ["Ge", 0.2135, 0.7128, 0.4523], ["Ge", 0.5166, 0.0176, 0.4275], ["Ge", 0.7097, 0.2167, 0.4452], ["Ge", 0.5324, 0.4894, 0.4289], ["Ge", 0.7263, 0.7199, 0.4352], ["Ge", 0.3795, 0.1337, 0.3873], ["Ge", 0.3685, 0.6173, 0.401], ["Ge", 0.889, 0.1156, 0.4054], ["Ge", 0.8648, 0.6499, 0.3795], ["Si", 0.1326, 0.3876, 0.3892], ["Si", 0.1574, 0.8808, 0.3971], ["Si", 0.639, 0.3573, 0.3858], ["Si", 0.6248, 0.8673, 0.3925], ["Si", 0.2561, 0.0005, 0.3481], ["Si", 0.2572, 0.5041, 0.3486], ["Si", 0.7579, 0.9997, 0.3537], ["Si", 0.7505, 0.4977, 0.3458], ["Ge", 0.9963, 0.2496, 0.3529], ["Ge", 0.0171, 0.7727, 0.3484], ["Ge", 0.505, 0.2538, 0.3442], ["Ge", 0.4922, 0.7464, 0.3513], ["Ge", 0.1264, 0.1236, 0.3045], ["Ge", 0.3736, 0.3764, 0.3045], ["Ge", 0.1264, 0.6236, 0.3045], ["Ge", 0.3736, 0.8764, 0.3045], ["Ge", 0.6264, 0.1236, 0.3045], ["Ge", 0.8736, 0.3764, 0.3045], ["Ge", 0.6264, 0.6236, 0.3045], ["Ge", 0.8736, 0.8764, 0.3045], ["Ge", 0.0014, 0.9986, 0.26], ["Ge", 0.2486, 0.2514, 0.26], ["Ge", 0.0014, 0.4986, 0.26], ["Ge", 0.2486, 0.7514, 0.26], ["Ge", 0.5014, 0.9986, 0.26], ["Ge", 0.7486, 0.2514, 0.26], ["Ge", 0.5014, 0.4986, 0.26], ["Ge", 0.7486, 0.7514, 0.26], ["Ge", 0.3736, 0.1236, 0.2165], ["Ge", 0.3736, 0.6236, 0.2165], ["Ge", 0.8736, 0.1236, 0.2165], ["Ge", 0.8736, 0.6236, 0.2165], ["Si", 0.1264, 0.3764, 0.2165], ["Si", 0.1264, 0.8764, 0.2165], ["Si", 0.6264, 0.3764, 0.2165], ["Si", 0.6264, 0.8764, 0.2165], ["Si", 0.2486, 0.9986, 0.174], ["Si", 0.2486, 0.4986, 0.174], ["Si", 0.7486, 0.9986, 0.174], ["Si", 0.7486, 0.4986, 0.174], ["Ge", 0.0014, 0.2514, 0.174], ["Ge", 0.0014, 0.7514, 0.174], ["Ge", 0.5014, 0.2514, 0.174], ["Ge", 0.5014, 0.7514, 0.174], ["Ge", 0.1264, 0.1236, 0.1305], ["Ge", 0.3736, 0.3764, 0.1305], ["Ge", 0.1264, 0.6236, 0.1305], ["Ge", 0.3736, 0.8764, 0.1305], ["Ge", 0.6264, 0.1236, 0.1305], ["Ge", 0.8736, 0.3764, 0.1305], ["Ge", 0.6264, 0.6236, 0.1305], ["Ge", 0.8736, 0.8764, 0.1305], ["Ge", 0.9992, 0.9949, 0.0855], ["Ge", 0.2453, 0.2559, 0.0871], ["Ge", 0.0023, 0.5005, 0.0878], ["Ge", 0.2478, 0.7531, 0.0836], ["Ge", 0.4953, 0.0025, 0.085], ["Ge", 0.7441, 0.2579, 0.0878], ["Ge", 0.5033, 0.5036, 0.0847], ["Ge", 0.7502, 0.7499, 0.0815], ["Ge", 0.3582, 0.1282, 0.0414], ["Ge", 0.3755, 0.6258, 0.0405], ["Ge", 0.8628, 0.1222, 0.0482], ["Ge", 0.8967, 0.6254, 0.0401], ["Si", 0.1268, 0.3815, 0.0448], ["Si", 0.1222, 0.8773, 0.0381], ["Si", 0.6438, 0.3954, 0.0419], ["Si", 0.6213, 0.8878, 0.0403], ["Si", 0.1992, 0.0395, 0.0009], ["Si", 0.2349, 0.5136, 0.0005], ["Si", 0.7161, 0.0403, 0.0027], ["Si", 0.8156, 0.4622, 0.9998], ["Ge", 0.9978, 0.2433, 0.0094], ["Ge", 0.0311, 0.74, 0.9863], ["Ge", 0.5158, 0.2511, 0.0099], ["Ge", 0.4904, 0.767, 0.9961], ["Si", 0.7754, 0.7483, 0.6097], ["O", 0.1478, 0.6232, 0.9891], ["N", 0.595, 0.9006, 0.5224], ["Si", 0.5645, 0.5115, 0.8635], ["Si", 0.4086, 0.4836, 0.6962], ["Si", 0.6499, 0.3135, 0.8106], ["N", 0.6226, 0.9007, 0.6966], ["Si", 0.8909, 0.4016, 0.8382], ["N", 0.7378, 0.3321, 0.4828], ["N", 0.5607, 0.4832, 0.687], ["O", 0.8167, 0.5138, 0.5141], ["Si", 0.6535, 0.4017, 0.7193], ["O", 0.4911, 0.9829, 0.7676], ["Si", 0.5512, 0.8194, 0.5666], ["O", 0.4024, 0.3, 0.5356], ["N", 0.6384, 0.2462, 0.7168], ["O", 0.315, 0.8864, 0.8963], ["N", 0.6145, 0.7886, 0.7746], ["Si", 0.3321, 0.7098, 0.7454], ["Si", 0.5487, 0.1428, 0.9355], ["O", 0.2405, 0.1498, 0.5541], ["N", 0.2445, 0.7424, 0.5082], ["O", 0.9173, 0.7346, 0.6], ["Si", 0.3308, 0.0312, 0.8905], ["Si", 0.7652, 0.8165, 0.7706], ["N", 0.1645, 0.1814, 0.7286], ["O", 0.6227, 0.3837, 0.8527], ["Si", 0.3844, 0.7612, 0.8932], ["N", 0.8552, 0.9239, 0.8899], ["N", 0.1507, 0.8316, 0.5828], ["O", 0.8942, 0.5422, 0.8228], ["Si", 0.5506, 0.1679, 0.6026], ["N", 0.8592, 0.417, 0.891], ["Si", 0.4517, 0.5036, 0.7839], ["O", 0.8153, 0.7851, 0.7242], ["N", 0.3975, 0.1882, 0.7679], ["N", 0.0307, 0.9475, 0.7328], ["N", 0.4281, 0.0524, 0.8456], ["Si", 0.7834, 0.4737, 0.4668], ["O", 0.3792, 0.7445, 0.7926], ["O", 0.1898, 0.7339, 0.7344], ["O", 0.8733, 0.0803, 0.8342], ["Si", 0.4613, 0.4202, 0.5156], ["Si", 0.1679, 0.0348, 0.7372], ["N", 0.8006, 0.7663, 0.4845], ["N", 0.6703, 0.5672, 0.4485], ["N", 0.6246, 0.1036, 0.6441], ["O", 0.7834, 0.0073, 0.9604], ["Si", 0.916, 0.8101, 0.9189], ["Si", 0.5852, 0.4371, 0.5936], ["Si", 0.1192, 0.8355, 0.7038], ["O", 0.866, 0.6735, 0.8906], ["O", 0.0081, 0.7893, 0.5226], ["N", 0.811, 0.2749, 0.6574], ["Si", 0.9201, 0.3127, 0.9263], ["Si", 0.3855, 0.0525, 0.7926], ["N", 0.096, 0.7705, 0.6557], ["N", 0.1982, 0.1595, 0.4676], ["Si", 0.7958, 0.5471, 0.9091], ["O", 0.3097, 0.5226, 0.663], ["N", 0.843, 0.7909, 0.8162], ["O", 0.8006, 0.5444, 0.9583], ["O", 0.4327, 0.0027, 0.6689], ["O", 0.8229, 0.9321, 0.551], ["N", 0.5678, 0.3871, 0.7691], ["Si", 0.7916, 0.2605, 0.608], ["Si", 0.586, 0.0711, 0.8497], ["N", 0.2011, 0.098, 0.8989], ["Si", 0.7432, 0.8228, 0.6811], ["N", 0.6533, 0.1112, 0.898], ["O", 0.7664, 0.485, 0.7058], ["N", 0.2771, 0.6535, 0.8791], ["N", 0.2393, 0.3659, 0.5977], ["Si", 0.0894, 0.1568, 0.9242], ["O", 0.5153, 0.4969, 0.9654], ["N", 0.4129, 0.8082, 0.7172], ["Si", 0.3139, 0.5042, 0.8574], ["N", 0.437, 0.4766, 0.8891], ["O", 0.9359, 0.1508, 0.7628], ["Si", 0.423, 0.4201, 0.9373], ["Si", 0.1432, 0.8379, 0.5303], ["O", 0.8128, 0.0651, 0.7008], ["Si", 0.8425, 0.9875, 0.5977], ["N", 0.2204, 0.9478, 0.6977], ["Si", 0.5437, 0.0444, 0.5141], ["O", 0.8152, 0.1261, 0.5909], ["O", 0.4838, 0.2827, 0.946], ["N", 0.603, 0.1015, 0.4677], ["O", 0.4123, 0.1938, 0.6076], ["Si", 0.9174, 0.6771, 0.8396], ["O", 0.0561, 0.6995, 0.8488], ["O", 0.8777, 0.796, 0.9666], ["N", 0.0501, 0.6608, 0.4554], ["N", 0.1539, 0.9708, 0.5043], ["O", 0.9669, 0.8937, 0.4504], ["O", 0.3982, 0.0403, 0.5061], ["O", 0.4572, 0.4764, 0.6076], ["O", 0.6098, 0.1763, 0.815], ["Si", 0.3149, 0.2606, 0.575], ["Si", 0.5662, 0.9683, 0.6524], ["N", 0.3868, 0.3362, 0.712], ["N", 0.6868, 0.7432, 0.5673], ["O", 0.9792, 0.9674, 0.6119], ["O", 0.495, 0.7788, 0.8594], ["Si", 0.8064, 0.0578, 0.9139], ["N", 0.6501, 0.5801, 0.9004], ["N", 0.2792, 0.437, 0.9554], ["O", 0.6297, 0.6813, 0.9853], ["Si", 0.2557, 0.0838, 0.5102], ["O", 0.8029, 0.9611, 0.7721], ["Si", 0.1619, 0.4252, 0.9192], ["O", 0.6721, 0.9594, 0.8374], ["Si", 0.688, 0.5471, 0.6661], ["N", 0.7988, 0.3166, 0.8068], ["Si", 0.2215, 0.743, 0.6183], ["O", 0.6281, 0.2934, 0.6043], ["N", 0.398, 0.5719, 0.7394], ["O", 0.8249, 0.3427, 0.5685], ["N", 0.3793, 0.5393, 0.5158], ["O", 0.2509, 0.0068, 0.7808], ["N", 0.6006, 0.4347, 0.5422], ["N", 0.7256, 0.689, 0.6564], ["N", 0.8842, 0.3385, 0.9783], ["O", 0.9952, 0.2978, 0.8313], ["N", 0.262, 0.6206, 0.5905], ["N", 0.4597, 0.7273, 0.9387], ["Si", 0.5333, 0.8722, 0.7386], ["Si", 0.8182, 0.9417, 0.8371], ["Si", 0.7273, 0.1712, 0.6794], ["Si", 0.9541, 0.7725, 0.4771], ["O", 0.5395, 0.8986, 0.6089], ["Si", 0.9003, 0.0278, 0.7389], ["N", 0.6069, 0.1347, 0.9844], ["O", 0.431, 0.0651, 0.9273], ["O", 0.2192, 0.4074, 0.8745], ["Si", 0.0246, 0.8295, 0.6127], ["Si", 0.7439, 0.3963, 0.5313], ["N", 0.0719, 0.3113, 0.9277], ["Si", 0.3067, 0.487, 0.6122], ["Si", 0.2869, 0.2483, 0.7369], ["Si", 0.5695, 0.6212, 0.9445], ["O", 0.0839, 0.5471, 0.9136], ["O", 0.8993, 0.4443, 0.4397], ["Si", 0.3306, 0.653, 0.5415], ["O", 0.333, 0.8033, 0.6414], ["O", 0.6942, 0.5003, 0.6183], ["N", 0.7737, 0.8916, 0.6336], ["Si", 0.9033, 0.2013, 0.8077], ["N", 0.093, 0.1269, 0.979], ["O", 0.4332, 0.7471, 0.5591], ["N", 0.3349, 0.461, 0.8096], ["O", 0.4854, 0.3822, 0.4666], ["Si", 0.5144, 0.732, 0.8121], ["Si", 0.1295, 0.6747, 0.8932], ["N", 0.9192, 0.1616, 0.9152], ["Si", 0.7367, 0.8362, 0.5269], ["O", 0.578, 0.1158, 0.5564], ["Si", 0.3472, 0.8934, 0.6799], ["Si", 0.5001, 0.2634, 0.7399], ["N", 0.0645, 0.7764, 0.9268], ["N", 0.5476, 0.5844, 0.8172]]}, "structure_after_r2scan": {"lattice_angstrom": [[11.229, 0.0, 0.0], [0.0, 11.229, 0.0], [0.0, 0.0, 32.273]], "sites_fractional": [["Ge", 0.0871, 0.9921, 0.4499], ["Ge", 0.2535, 0.2504, 0.4298], ["Ge", 0.0046, 0.5333, 0.4181], ["Ge", 0.2151, 0.679, 0.4575], ["Ge", 0.5212, 0.0132, 0.4265], ["Ge", 0.7129, 0.2095, 0.4451], ["Ge", 0.5296, 0.4816, 0.4293], ["Ge", 0.7259, 0.7114, 0.4347], ["Ge", 0.3825, 0.1292, 0.3861], ["Ge", 0.3676, 0.6108, 0.4007], ["Ge", 0.8903, 0.1094, 0.4064], ["Ge", 0.8669, 0.6456, 0.3792], ["Si", 0.1303, 0.3838, 0.3887], ["Si", 0.1687, 0.8674, 0.3942], ["Si", 0.638, 0.3534, 0.3856], ["Si", 0.6235, 0.8577, 0.3922], ["Si", 0.2532, 0.9998, 0.3469], ["Si", 0.2543, 0.5008, 0.3481], ["Si", 0.7551, 0.9989, 0.3541], ["Si", 0.7482, 0.4961, 0.3456], ["Ge", 0.9934, 0.2446, 0.3525], ["Ge", 0.0173, 0.7711, 0.3477], ["Ge", 0.5048, 0.2531, 0.3433], ["Ge", 0.4891, 0.7431, 0.3506], ["Ge", 0.1264, 0.1236, 0.3045], ["Ge", 0.3736, 0.3764, 0.3045], ["Ge", 0.1264, 0.6236, 0.3045], ["Ge", 0.3736, 0.8764, 0.3045], ["Ge", 0.6264, 0.1236, 0.3045], ["Ge", 0.8736, 0.3764, 0.3045], ["Ge", 0.6264, 0.6236, 0.3045], ["Ge", 0.8736, 0.8764, 0.3045], ["Ge", 0.0014, 0.9986, 0.26], ["Ge", 0.2486, 0.2514, 0.26], ["Ge", 0.0014, 0.4986, 0.26], ["Ge", 0.2486, 0.7514, 0.26], ["Ge", 0.5014, 0.9986, 0.26], ["Ge", 0.7486, 0.2514, 0.26], ["Ge", 0.5014, 0.4986, 0.26], ["Ge", 0.7486, 0.7514, 0.26], ["Ge", 0.3736, 0.1236, 0.2165], ["Ge", 0.3736, 0.6236, 0.2165], ["Ge", 0.8736, 0.1236, 0.2165], ["Ge", 0.8736, 0.6236, 0.2165], ["Si", 0.1264, 0.3764, 0.2165], ["Si", 0.1264, 0.8764, 0.2165], ["Si", 0.6264, 0.3764, 0.2165], ["Si", 0.6264, 0.8764, 0.2165], ["Si", 0.2486, 0.9986, 0.174], ["Si", 0.2486, 0.4986, 0.174], ["Si", 0.7486, 0.9986, 0.174], ["Si", 0.7486, 0.4986, 0.174], ["Ge", 0.0014, 0.2514, 0.174], ["Ge", 0.0014, 0.7514, 0.174], ["Ge", 0.5014, 0.2514, 0.174], ["Ge", 0.5014, 0.7514, 0.174], ["Ge", 0.1264, 0.1236, 0.1305], ["Ge", 0.3736, 0.3764, 0.1305], ["Ge", 0.1264, 0.6236, 0.1305], ["Ge", 0.3736, 0.8764, 0.1305], ["Ge", 0.6264, 0.1236, 0.1305], ["Ge", 0.8736, 0.3764, 0.1305], ["Ge", 0.6264, 0.6236, 0.1305], ["Ge", 0.8736, 0.8764, 0.1305], ["Ge", 0.9977, 0.9967, 0.0852], ["Ge", 0.243, 0.2557, 0.0873], ["Ge", 0.0002, 0.5018, 0.0879], ["Ge", 0.247, 0.752, 0.0839], ["Ge", 0.494, 0.0028, 0.085], ["Ge", 0.7431, 0.2571, 0.0877], ["Ge", 0.5025, 0.5036, 0.0848], ["Ge", 0.7489, 0.7482, 0.0816], ["Ge", 0.3552, 0.1265, 0.0409], ["Ge", 0.3711, 0.6218, 0.0403], ["Ge", 0.8579, 0.1193, 0.047], ["Ge", 0.8897, 0.6207, 0.0391], ["Si", 0.122, 0.3794, 0.0449], ["Si", 0.1154, 0.8694, 0.0379], ["Si", 0.6388, 0.3917, 0.0409], ["Si", 0.6182, 0.8848, 0.0402], ["Si", 0.1875, 0.0393, 0.0046], ["Si", 0.2277, 0.5116, 0.0006], ["Si", 0.7104, 0.0348, 0.0017], ["Si", 0.8068, 0.458, 0.9992], ["Ge", 0.9915, 0.2431, 0.0092], ["Ge", 0.0192, 0.7345, 0.9863], ["Ge", 0.5126, 0.2465, 0.0094], ["Ge", 0.4907, 0.7582, 0.9962], ["Si", 0.7701, 0.7365, 0.6098], ["O", 0.1431, 0.6226, 0.9893], ["N", 0.5903, 0.8889, 0.5214], ["Si", 0.5544, 0.5001, 0.8636], ["Si", 0.3991, 0.4713, 0.6963], ["Si", 0.6384, 0.3024, 0.8104], ["N", 0.6125, 0.8877, 0.6961], ["Si", 0.879, 0.391, 0.8379], ["N", 0.7346, 0.3255, 0.4827], ["N", 0.5511, 0.4716, 0.6869], ["O", 0.8101, 0.5066, 0.5146], ["Si", 0.6433, 0.3895, 0.7192], ["O", 0.48, 0.9691, 0.7679], ["Si", 0.5472, 0.8085, 0.5662], ["O", 0.3947, 0.2922, 0.535], ["N", 0.6277, 0.2345, 0.7171], ["O", 0.3058, 0.8782, 0.8974], ["N", 0.6048, 0.7758, 0.7744], ["Si", 0.3225, 0.6975, 0.7454], ["Si", 0.5393, 0.1353, 0.9351], ["O", 0.2381, 0.1364, 0.5527], ["N", 0.2405, 0.7312, 0.5101], ["O", 0.9113, 0.7231, 0.599], ["Si", 0.3199, 0.0228, 0.8907], ["Si", 0.755, 0.8045, 0.7704], ["N", 0.1522, 0.1672, 0.7259], ["O", 0.6105, 0.3713, 0.8528], ["Si", 0.3743, 0.7526, 0.8938], ["N", 0.8433, 0.9146, 0.8891], ["N", 0.1448, 0.8194, 0.5828], ["O", 0.8829, 0.5316, 0.8227], ["Si", 0.5447, 0.1545, 0.6019], ["N", 0.8483, 0.4075, 0.8907], ["Si", 0.4414, 0.493, 0.7843], ["O", 0.8063, 0.7756, 0.7241], ["N", 0.3851, 0.1733, 0.766], ["N", 0.0201, 0.9343, 0.7321], ["N", 0.4156, 0.0426, 0.8453], ["Si", 0.7806, 0.4661, 0.467], ["O", 0.3694, 0.7323, 0.7925], ["O", 0.1803, 0.7203, 0.7341], ["O", 0.8568, 0.0728, 0.835], ["Si", 0.4549, 0.4115, 0.5152], ["Si", 0.1572, 0.0213, 0.7361], ["N", 0.7989, 0.7598, 0.4838], ["N", 0.6695, 0.5588, 0.4471], ["N", 0.6169, 0.0911, 0.6438], ["O", 0.7759, 0.0003, 0.9594], ["Si", 0.9041, 0.8027, 0.9189], ["Si", 0.5772, 0.4243, 0.5936], ["Si", 0.1096, 0.8217, 0.7037], ["O", 0.8543, 0.6654, 0.8903], ["O", 0.0052, 0.786, 0.5212], ["N", 0.8002, 0.2645, 0.6579], ["Si", 0.9105, 0.3048, 0.9263], ["Si", 0.3732, 0.0398, 0.7921], ["N", 0.0886, 0.7571, 0.6552], ["N", 0.1968, 0.1547, 0.4672], ["Si", 0.7864, 0.5384, 0.9088], ["O", 0.3012, 0.5105, 0.6628], ["N", 0.8322, 0.7797, 0.816], ["O", 0.7965, 0.5402, 0.9578], ["O", 0.4226, 0.99, 0.6684], ["O", 0.817, 0.9234, 0.5508], ["N", 0.5561, 0.3759, 0.7691], ["Si", 0.7844, 0.2496, 0.6084], ["Si", 0.5738, 0.0606, 0.8493], ["N", 0.1899, 0.0889, 0.8992], ["Si", 0.7344, 0.8116, 0.6808], ["N", 0.643, 0.102, 0.8975], ["O", 0.7563, 0.4734, 0.7064], ["N", 0.266, 0.6456, 0.8799], ["N", 0.2331, 0.3508, 0.5982], ["Si", 0.0792, 0.1496, 0.9245], ["O", 0.5051, 0.4886, 0.9661], ["N", 0.4034, 0.7953, 0.717], ["Si", 0.3033, 0.4967, 0.8582], ["N", 0.427, 0.4694, 0.8898], ["O", 0.9289, 0.137, 0.7638], ["Si", 0.4125, 0.4129, 0.9378], ["Si", 0.1402, 0.8298, 0.5305], ["O", 0.8022, 0.0544, 0.7017], ["Si", 0.8369, 0.9766, 0.598], ["N", 0.2106, 0.9334, 0.6971], ["Si", 0.5423, 0.0335, 0.5131], ["O", 0.8097, 0.1155, 0.5914], ["O", 0.4739, 0.2753, 0.9464], ["N", 0.6053, 0.0916, 0.467], ["O", 0.4063, 0.1792, 0.6061], ["Si", 0.9065, 0.6666, 0.8395], ["O", 0.0449, 0.6885, 0.8491], ["O", 0.865, 0.7892, 0.9665], ["N", 0.0488, 0.6501, 0.4556], ["N", 0.1552, 0.9597, 0.5024], ["O", 0.9673, 0.8802, 0.4473], ["O", 0.3973, 0.0315, 0.503], ["O", 0.4483, 0.4626, 0.6067], ["O", 0.5975, 0.1654, 0.8143], ["Si", 0.3092, 0.2482, 0.5745], ["Si", 0.5561, 0.9567, 0.6523], ["N", 0.3774, 0.3239, 0.7114], ["N", 0.6825, 0.7329, 0.5669], ["O", 0.9738, 0.9553, 0.6117], ["O", 0.4832, 0.7675, 0.8594], ["Si", 0.7971, 0.0501, 0.9126], ["N", 0.6407, 0.5679, 0.9005], ["N", 0.2694, 0.4322, 0.956], ["O", 0.6249, 0.67, 0.9846], ["Si", 0.2547, 0.0749, 0.5082], ["O", 0.7937, 0.9497, 0.7731], ["Si", 0.1515, 0.4185, 0.9198], ["O", 0.6585, 0.9481, 0.8371], ["Si", 0.679, 0.5355, 0.6663], ["N", 0.7873, 0.3063, 0.8061], ["Si", 0.2139, 0.7292, 0.6184], ["O", 0.6196, 0.2813, 0.6038], ["N", 0.3875, 0.5592, 0.7395], ["O", 0.8146, 0.3327, 0.5689], ["N", 0.3731, 0.5324, 0.5129], ["O", 0.2387, 0.9944, 0.78], ["N", 0.5931, 0.4258, 0.5421], ["N", 0.7181, 0.6772, 0.6562], ["N", 0.8756, 0.3338, 0.9783], ["O", 0.9833, 0.2874, 0.8314], ["N", 0.256, 0.6068, 0.5904], ["N", 0.4526, 0.7197, 0.9391], ["Si", 0.5236, 0.8596, 0.7386], ["Si", 0.8049, 0.9319, 0.8362], ["Si", 0.7175, 0.1603, 0.6798], ["Si", 0.9521, 0.7631, 0.4762], ["O", 0.5331, 0.8897, 0.6079], ["Si", 0.8911, 0.0157, 0.7392], ["N", 0.6, 0.1284, 0.9839], ["O", 0.4207, 0.059, 0.9271], ["O", 0.2086, 0.3999, 0.8753], ["Si", 0.0181, 0.8174, 0.6125], ["Si", 0.7369, 0.3887, 0.5314], ["N", 0.0622, 0.304, 0.9283], ["Si", 0.2986, 0.473, 0.6126], ["Si", 0.2772, 0.2304, 0.7334], ["Si", 0.5605, 0.6108, 0.9442], ["O", 0.0725, 0.5396, 0.9146], ["O", 0.898, 0.4364, 0.4409], ["Si", 0.3271, 0.6407, 0.5427], ["O", 0.3257, 0.7889, 0.6413], ["O", 0.6847, 0.4884, 0.6185], ["N", 0.7683, 0.8795, 0.6336], ["Si", 0.8919, 0.191, 0.8079], ["N", 0.0857, 0.1223, 0.9797], ["O", 0.4303, 0.7335, 0.5597], ["N", 0.326, 0.4521, 0.8107], ["O", 0.4803, 0.3731, 0.4661], ["Si", 0.5042, 0.7204, 0.8123], ["Si", 0.1183, 0.6669, 0.8936], ["N", 0.9108, 0.1536, 0.9154], ["Si", 0.7329, 0.826, 0.5268], ["O", 0.5736, 0.1054, 0.5553], ["Si", 0.3382, 0.8799, 0.6796], ["Si", 0.4897, 0.252, 0.7404], ["N", 0.0526, 0.7687, 0.927], ["N", 0.539, 0.5733, 0.8174]]}, "definitions": "The barrier for holes is the channel's valence edge less the insulator's, and that for electrons is the insulator's conduction edge less the channel's. By our own rule, the glass's valence edge passes over one filled level for every 20 anions, which in oxides usually puts it 0.2 to 0.7 eV under the highest, and with nitrogen can put it further. Its conduction edge passes over up to as many empty levels that are spread over fewer than ten atoms.", "notes_on_the_results": {"why_null": "Most of this design's stacks have no gap, so charge can cross their interfaces and pin the line-up. The mean barriers are left null, as are those of each stack with no gap."}, "run_times": ["r²SCAN and HSE06 on the channel's crystal in our DFT code (8 atoms): 227 s on 16 vCPUs (AMD EPYC).", "melt, quench and vibrations of the glass with PET-MAD, 6 runs (125 atoms): 1,807 to 3,124 s each on 4 vCPUs (AMD EPYC).", "r²SCAN relaxation of the glass in our DFT code, 5 runs (125 atoms): 89 to 434 s each on 16 vCPUs (AMD EPYC).", "levels of the glass in our DFT code, once with HSE06 and twice with dielectric-dependent PBE0, 5 runs (125 atoms): 281 to 481 s each on 16 vCPUs (AMD EPYC, Intel Xeon).", "r²SCAN relaxation of the glass in our DFT code, with no result: 279 s on 16 vCPUs (AMD EPYC).", "melt and quench of the insulator on the channel with PET-MAD, 10 runs (249 atoms): 1,032 to 2,041 s each on 16 vCPUs (AMD EPYC).", "r²SCAN relaxation of the stack in our DFT code, 10 runs (249 atoms): 217 to 442 s each on 16 vCPUs (AMD EPYC, Intel Xeon)."]}